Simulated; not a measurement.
{"formula": "TaNi6Zn5", "space_group": "Cmmm", "property": "plasma frequency and Fermi velocity", "method": {"name": "r²SCAN", "program": "The DFT code and BoltzTraP2 26.3.1", "known_error": "In our tests on 28 metals, its plasma frequencies missed the measured ones by 13% in the median and were mostly too high, most of all in the magnets Fe and FeSn, at 1.7 and 2.6 times the measured."}, "notes": ["BoltzTraP2 interpolated the bands from 1576 irreducible k-points. The sums over the Fermi surface are at 300 K, without spin–orbit coupling. The plasma frequency is Drude's, unscreened. All electrons are taken to have one mean free path λ, which isn't calculated. Correlations that make electrons heavier are left out."], "values": {"plasma_frequency_eV": 3.54, "rms_fermi_velocity_1e5_m_per_s": 3.93, "resistivity_times_mean_free_path_1e-16_ohm_m2": 17.1, "lowest_plasma_frequency_eV": 1.97, "highest_plasma_frequency_eV": 4.52, "resistivity_times_mean_free_path_along_best_axis_1e-16_ohm_m2": 10.6, "resistivity_times_mean_free_path_along_worst_axis_1e-16_ohm_m2": 48.5}, "structure": {"cell": {"a": 3.835, "b": 11.238, "c": 6.708}, "sites": [["Ta", "2a", 0, 0, 0], ["Ni", "4l", 0, 0.5, 0.2464], ["Ni", "8n", 0, 0.1669, 0.2548], ["Zn", "2d", 0, 0, 0.5], ["Zn", "4i", 0, 0.3266, 0], ["Zn", "4j", 0, 0.3367, 0.5]], "relaxed_in": "r²SCAN", "starting_structure": "a calculated one from the Alexandria database"}, "ground_state": {"method": "r²SCAN", "program": "dft", "energy_above_hull_meV_per_atom": 35, "magnetic_order": "none"}, "notes_on_the_results": {"notes": ["The plasma frequency is 4.52 eV along c, 3.65 along a and 1.97 along b, with a root mean square of 3.54. On their own k-mesh, these sums have 0.37 states per eV and atom at the Fermi level.", "The resistivity times λ is 10.6 × 10⁻¹⁶ Ω m² along c, 16.6 along a and 48.5 along b, with a harmonic mean of 17.1."]}, "run_times": {"this_property": ["r²SCAN single point with band energies, 8 runs (12 atoms, 300 k-points): from 10 s (bands at 102 k-points) to 26 s (bands at 788 k-points) on 16 vCPUs (AMD EPYC), summing to 2.4 min.", "BoltzTraP2, band interpolation and Boltzmann transport, 4 runs (12 atoms, 6 bands): from 3 s (102 irreducible k-points) to 12 s (1,576 irreducible k-points) on 4 vCPUs (AMD EPYC), summing to 23 s.", "Together these used 40 vCPU-minutes."]}}